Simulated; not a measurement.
{"formula": "Y2Ir3Ga9", "space_group": "Cmcm", "property": "relaxed structure and formation energy", "method": {"name": "r²SCAN", "program": "dft", "known_error": "On alloys and other crystals with few anions or none in our tests, it missed measured formation enthalpies by 0.05 eV per atom and volumes by 1.5% on average. Its competing phases and elements may have used any of our builds. Put on one zero, their energies agreed within 0.13 meV per atom in nine of ten, but about one magnetic run in fifty ended in another state."}, "notes": ["A learned potential took the relaxation's first steps, and DFT finished it. No distortion of lower symmetry was looked for, except any that an order of spins or orbitals brings, so the crystal may be unstable against one.", "The values with spin–orbit coupling rest on a further run, with no atom moved. All the others leave it out.", "The hull is built from a list of measured and predicted phases of these elements, in the same method. Most of those were relaxed by a learned potential and then loosely by DFT, which in a few left the potential's cell as it was.", "In our tests the cohesive energies of 22 transition metals missed by 0.4 eV per atom on average, and a compound carries its elements' errors in proportion.", "The states at the Fermi level are averaged over about 0.1 eV.", "A label such as Ir1 counts that element's sites, in the structure's order.", "The formation energy is relative to hcp Y (ferromagnetic in r²SCAN, unlike the real metal; the moments lower that metal by about 40 meV per Y atom), fcc Ir and α-Ga.", "Our list of phases has no other structure of this formula, so none was compared.", "The relaxed crystal is itself among the listed phases, one from the Materials Project."], "structure": {"cell": {"a": 12.991, "b": 7.516, "c": 9.466}, "sites": [["Y", "8g", 0.1646, 0.1668, 0.25], ["Ir", "4a", 0, 0, 0], ["Ir", "8e", 0.3286, 0, 0], ["Ga", "4c", 0, 0.8703, 0.25], ["Ga", "8f", 0, 0.3343, 0.0664], ["Ga", "8g", 0.1032, 0.5595, 0.25], ["Ga", "16h", 0.1665, 0.1675, 0.5784]], "relaxed_in": "r²SCAN", "before_relaxation": {"source": "a calculated one from the Materials Project", "space_group": "Cmcm", "cell": {"a": 12.983, "b": 7.525, "c": 9.473}, "sites": [["Y", "8g", 0.1643, 0.1666, 0.25], ["Ir", "4a", 0, 0, 0], ["Ir", "8e", 0.3287, 0, 0], ["Ga", "4c", 0, 0.8698, 0.25], ["Ga", "8f", 0, 0.3339, 0.0662], ["Ga", "8g", 0.103, 0.5588, 0.25], ["Ga", "16h", 0.1667, 0.1678, 0.5786]]}}, "values": {"formation_energy_eV_per_atom": -0.739, "energy_above_hull_meV_per_atom": 0, "cohesive_energy_eV_per_atom": 4.68, "band_gap_eV": 0.0, "states_at_fermi_level_per_eV_per_atom": 0.25, "unenhanced_sommerfeld_coefficient_mJ_per_K2_per_mol_of_atoms": 0.6, "density_g_per_cm3": 9.93, "volume_Å3_per_atom": 16.51, "magnetic_order": "none", "formation_energy_with_spin_orbit_eV_per_atom": -0.732, "band_gap_with_spin_orbit_eV": 0.0, "states_at_fermi_level_with_spin_orbit_per_eV_per_atom": 0.25, "dimensions_of_bonding": 3, "is_polar": false, "nearest_neighbours_Å": {"Ir–Ga": 2.56, "Y–Ga": 2.99}, "neighbours": {"Y": "11 Ga at 2.99 to 3.12 Å", "Ir1 and Ir2": "8 Ga at 2.56 to 2.63 Å", "Ga1 and Ga3": "2 Ir at 2.56 to 2.57 Å, 6 Ga at 2.68 to 2.77 Å and 2 Y at 3.06 to 3.12 Å", "Ga2": "3 Ir (1 at 2.59 and 2 at 2.63 Å), 5 Ga (2 at 2.77, 1 at 2.79 and 2 at 2.85 Å) and 2 Y at 3.03 Å", "Ga4": "3 Ir (1 at 2.56 and 2 at 2.61 Å), 6 Ga at 2.72 to 3.25 Å and 3 Y (1 at 2.99, 1 at 3.00 and 1 at 3.11 Å)"}, "shortest_distances_of_other_pairs_Å": {"Y–Ir": 3.42}, "lowest_mixture_of_other_formulas": [{"formula": "Y4Ir3Ga16", "space_group": "P4/mmm", "share_of_atoms": 0.515, "formation_energy_eV_per_atom": -0.671, "structure_is_by_analogy": true}, {"formula": "Y2Ir3Ga5", "space_group": "Ibam", "share_of_atoms": 0.266, "formation_energy_eV_per_atom": -0.843, "structure_is_from": "Alexandria"}, {"formula": "Ir4Ga9", "space_group": "I4_1/acd", "share_of_atoms": 0.218, "formation_energy_eV_per_atom": -0.486, "structure_is_by_analogy": true}], "energy_above_that_mixture_meV_per_atom": -63}, "notes_on_the_results": {"notes": ["No lower state came from starting with parallel or opposed spins."]}, "run_times": {"relaxation_and_ground_state": ["The learned potential PET-MAD, first guess at the structure, which DFT may not use (28 atoms): 11 s on 4 vCPUs (AMD EPYC).", "r²SCAN single point (28 atoms, 3×3×3 k-mesh, spin-polarised): 77 s on 4 vCPUs (Intel Xeon).", "r²SCAN single point, 12 runs: from 12 s (28 atoms, 72 k-points, light settings) to 62 s (28 atoms, 72 k-points, spin-polarised, light settings) on 16 vCPUs (Intel Xeon), summing to 6.6 min.", "r²SCAN relaxation (28 atoms, 96 k-points, 4 steps): 45 s on 16 vCPUs (Intel Xeon).", "r²SCAN single point with band energies (28 atoms, 96 k-points, bands at 106 k-points): 59 s on 16 vCPUs (Intel Xeon).", "r²SCAN single point with density of states (28 atoms, 48 k-points, 384-point k-mesh for the density of states): 38 s on 16 vCPUs (Intel Xeon).", "r²SCAN+SOC single point with density of states (28 atoms, 48 k-points, 384-point k-mesh for the density of states): 2.6 min on 16 vCPUs (Intel Xeon).", "Together these used 3.2 vCPU-hours."]}}